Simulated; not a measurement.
{"formula": "Ba2TbNbO6", "space_group": "I4/m", "property": "relaxed structure and ground state", "method": {"name": "r²SCAN+D4", "program": "our DFT code", "in_general": "The crystal is relaxed with density functional theory in our DFT code, a plane-wave PAW code, using r²SCAN+D4, with spin. That is r²SCAN, a meta-GGA functional, with the D4 correction for dispersion forces. DFT starts from a learned potential's guess (PET-MAD or PET-OMat) where that lies near the starting structure, and from the starting structure too where the guess goes far. A few collinear magnetic orders are tried wherever a moment survives, and the relaxation keeps the starting symmetry unless such an order lowers it. All this is at 0 K, for perfectly ordered crystals, without zero-point energy, spin–orbit coupling or a Hubbard U. D4 adds an attraction between pairs of atoms, whose strength goes by their elements, their numbers of neighbours and their estimated charges, and a term for triples. For many elements the pairs' strength can change abruptly with the number of neighbours, which put steps of up to 40 meV per atom in the energies of their measured crystals as we scaled the cells. Such steps turned up with Be, Na, Mg, K, Ca, Cr, Mn, Fe, Co, Ni, Rb, Sr, Tc, Ru, Pd, In, Sn, Cs, Ba, Eu, Re, Os, Tl and Pb, though seldom with some of them. Smaller ones, of up to about 7 meV per atom, also turned up with some of the other elements, most often Mo and W.", "caveats": ["Holding 4f in the core leaves false steps in formation energy. Beyond La's own error against measurement, our sesquioxides in plain r²SCAN are bound too weakly by 0.4 eV for each Pr, 0.25 for Nd and 0.1 for Sm, and too strongly by up to 0.1 for Tb to Er and 0.2 for Tm.", "The steps are smaller in alloys. The energy above competing phases mostly cancels these steps. A frozen 4f shell overstates the lanthanides' contraction. In our r²SCAN tests against measured cells, insulators' volumes were typically 2% too large with Pr or Nd and 1 to 2% too small with Dy to Tm, against 0.5% too large with Y, La or Lu.", "Tb's filled 4f level can really lie above the anions' bands, and narrow the gap greatly. Tb₂O₃'s measured optical gap is 3.8 eV (quoted by Gillen et al., arXiv:1208.0503), while in our test HSE06 gave 5.1 with that shell frozen.", "Our PAW files hold the 4f electrons of Tb in the core, as those of a trivalent ion, so its 4f moments and levels are left out unless a method treats that shell by name."]}, "notes": ["Tb is calculated as trivalent, with its 4f electrons held in the core, so their moment and levels are left out. Its PAW file is pslibrary's, regenerated by Quantum ESPRESSO 7.5's atomic code with an added f projector that was set by agreement with VASP.", "Holding 4f in the core leaves false steps in formation energy. Beyond La's own error against measurement, our sesquioxides in plain r²SCAN are bound too weakly by 0.4 eV for each Pr, 0.25 for Nd and 0.1 for Sm, and too strongly by up to 0.1 for Tb to Er and 0.2 for Tm. Gd's and Lu's, with 4f in the valence, are 0.15 and 0.2 too weak on that scale. The steps are smaller in alloys. The energy above competing phases mostly cancels these steps. A frozen 4f shell overstates the lanthanides' contraction. In our r²SCAN tests against measured cells, insulators' volumes were typically 2% too large with Pr or Nd and 1 to 2% too small with Dy to Tm, against 0.5% too large with Y, La or Lu. Tb's filled 4f level can really lie above the anions' bands, and narrow the gap greatly. Tb₂O₃'s measured optical gap is 3.8 eV (quoted by Gillen et al., arXiv:1208.0503), while in our test HSE06 gave 5.1 with that shell frozen.", "The dispersion term of r²SCAN+D4 can change abruptly with an atom's number of neighbours. As we scaled measured crystals' cells, this put steps of up to 10 meV per atom in the energies of some with Ba. We didn't check this crystal or its elements' references for such a step. One could make its cell and energy wrong."], "structure": {"cell": {"a": 5.962, "c": 8.505}, "sites": [["Ba", "4d", 0, 0.5, 0.25], ["Tb", "2a", 0, 0, 0], ["Nb", "2b", 0, 0, 0.5], ["O", "4e", 0, 0, 0.265], ["O", "8h", 0.2331, 0.2977, 0]], "relaxed_in": "r²SCAN+D4", "starting_structure": "a measured one from the Crystallography Open Database", "before_relaxation": {"space_group": "I4/m", "cell": {"a": 5.984, "c": 8.482}, "sites": [["Ba", "4d", 0, 0.5, 0.25], ["Tb", "2a", 0, 0, 0], ["Nb", "2b", 0, 0, 0.5], ["O", "4e", 0, 0, 0.271], ["O", "8h", 0.242, 0.292, 0]]}}, "values": {"volume_Å3_per_atom": 15.11, "density_g_per_cm3": 6.84, "band_gap_eV": 3.62, "least_direct_gap_eV": 3.63, "magnetic_order_without_4f_moments": "none"}, "measured": ["Measured at an unlisted temperature: a = 5.984 Å and c = 8.482 Å (Fu and IJdo, Journal of Solid State Chemistry 179, 1022, 2006; COD 1528501). The relaxed volume is 0.5% smaller. In the measured cell, the relaxed fractional coordinates put every atom within 0.07 Å of its measured place."], "notes_on_the_results": {"notes": ["Relaxed Ba₂TbNbO₆: space group I4/m, 10 atoms in the primitive cell, 15.11 Å³ per atom, 6.84 g/cm³", "Neighbours: Ba has 12 O (4 at 2.81, 4 at 2.98 and 4 at 3.19 Å) [BaO₁₂ cuboctahedron]. Tb has 6 O at 2.25 Å [TbO₆ octahedron]. Nb has 6 O at 2.00 Å [NbO₆ octahedron]. O1 has 1 Nb at 2.00 Å, 1 Tb at 2.25 Å and 4 Ba at 2.98 Å. O2 has 1 Nb at 2.00 Å, 1 Tb at 2.25 Å and 4 Ba (2 at 2.81 and 2 at 3.19 Å). The shortest Ba–Tb distance is 3.66 Å and Ba–Nb 3.66 Å.", "Formation energy: −3.440 eV per atom, from bcc Ba (space group Im-3m), hcp Tb (space group P6_3/mmc; taken without spin, though weak 5d moments would lower it by about 20 meV per atom), bcc Nb (space group Im-3m) and O₂ molecules.", "Magnetism: no moments survive from a start with parallel spins. Tb's 4f moment is left out, since its 4f electrons are held in the core.", "Band gap (r²SCAN+D4): 3.62 eV, indirect, from the zone-boundary point k = (0, 0, 1) to the zone-boundary point k = (0.5, 0.5, 0). The least direct gap is 3.63 eV, at the zone-boundary point k = (0.5, 0.5, 0). Here k is in the reciprocal axes of the conventional cell."]}, "run_times": {"this_calculation": ["Our DFT code, r²SCAN+D4 single point, 2 runs (10 atoms): 8 s (245 k-points) and 13 s (4×4×4 k-mesh, spin-polarised) on 4 vCPUs (AMD EPYC).", "Our DFT code, r²SCAN+D4 relaxation (10 atoms, 4×4×4 k-mesh, 6 steps): 21 s on 4 vCPUs (AMD EPYC).", "Our DFT code, r²SCAN+D4 single point with band energies, 2 runs (10 atoms, 4×4×4 k-mesh): 7 s (bands at 39 k-points) and 9 s (bands at 77 k-points) on 4 vCPUs (AMD EPYC).", "Together these used 3.9 vCPU-minutes."]}}